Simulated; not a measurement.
{"formula": "FeB", "space_group": "Pnma", "property": "surface energy and work function", "of": {"face": "(1 0 0)", "terminations": ["Fe, with B at 0.75 Å beneath it as cut", "Fe, with B at 0.84 Å beneath it as cut"]}, "method": {"name": "r²SCAN on a slab", "program": "dft", "known_error": "In our r²SCAN tests on four faces of Fe and Ni, work functions were 0.25 to 1.0 eV too low, and Fe's mean surface energy matched measurement; other magnets' are untested."}, "notes": ["The slab was started in the crystal's magnetic order, and no other was tried at the face.", "The surface stress is rough: in our test on one face of a metal, it went from 0.8 to 1.9 N/m with the mesh and the thickness.", "The moments are sizes, for each element's outermost atoms, however deep those lie. Each is within a sphere whose radius is about 0.4 of its atom's shortest bond, so a change in that bond at the face changes the value by that alone.", "The cut breaks 50.6 Fe–B (2.11 to 2.18 Å) and 42.2 Fe–Fe (2.58 to 2.87 Å) bonds per nm², for the two new faces together.", "The slab's two sides differ, so its energy and stress are their means, and any pair of numbers is in the order of the terminations.", "The slab is bare and stoichiometric. A learned potential (PET-OMat) chose its cut and starting positions, from which r²SCAN relaxed it, with its middle held. A reconstruction may have been missed, and no other thickness was tried.", "The remaining notes are on the crystal's structure and ground state.", "A real form can lie above another if it is made at high pressure or temperature. DFT can also misrank two forms, as r²SCAN puts rutile above anatase, and hcp Co above bcc.", "r²SCAN puts the magnetic metals Cr, Fe and Co too low in energy beside many of their compounds, so one that has been made can seem unstable, most of all where that element is among its competing phases.", "r²SCAN can give a metal moments that are too large, or that the real one lacks, and can choose the wrong order."], "caution": "The crystal's structure or ground state is in some doubt; see the notes after the results.", "values": {"mean_surface_energy_J_per_m2": 2.96, "work_function_eV": [3.76, 3.92], "mean_tensile_surface_stress_averaged_over_directions_N_per_m": 0.6, "outer_atoms_move_out_from_slab_middle_A": [{"Fe": -0.24}, {"Fe": -0.19}], "moment_within_spheres_of_topmost_atoms_μB": [{"Fe": 2.28}, {"Fe": 2.45}], "their_moment_within_spheres_in_the_crystal_μB": [{"Fe": 2.19}, {"Fe": 1.9}]}, "measured": ["Measured on FeB (Pnma): work function 3.6 eV."], "structure": {"cell": {"a": 5.488, "b": 2.926, "c": 4.05}, "sites": [["Fe", "4c", 0.1806, 0.25, 0.1207], ["B", "4c", 0.0357, 0.25, 0.6156]], "relaxed_in": "r²SCAN", "starting_structure": "a measured one from the Crystallography Open Database", "slab": {"atoms": 16, "thickness_A": 11.0, "surface_cell": {"a": 2.93, "b": 4.05, "gamma": 90.0}}}, "ground_state": {"method": "r²SCAN", "program": "dft", "energy_above_hull_meV_per_atom": 20, "magnetic_order": "antiferromagnetic"}, "notes_on_the_results": {"notes": ["The remaining notes are on the crystal's structure and ground state.", "The crystal lies 20 meV per atom above another structure of this formula, one from the Materials Project in space group Cmcm.", "In its magnetic order, a distortion strains the crystal by up to 0.3% and shifts atoms by up to 0.04 Å, which is averaged out in the structure that is given."]}, "run_times": {"this_property": ["The learned potential PET-OMat, first guess at the structure, which DFT may not use (16 atoms): 9 s on 4 vCPUs (Intel Xeon).", "The learned potential PET-OMat, screening and relaxations of candidate slabs, 4 runs: from 42 s (at most 96 atoms, 1 face) to 2.5 min (at most 147 atoms, 2 faces) on 16 vCPUs, summing to 6.1 min.", "r²SCAN relaxation in a fixed cell, 3 runs (spin-polarised, cell with vacuum): from 3.5 min (16 atoms, 117 k-points, 7 steps) to 59 min (96 atoms, 27 k-points, 4 steps) on 16 vCPUs (AMD EPYC), summing to 72 min.", "r²SCAN single point (96 atoms, 56 k-points, spin-polarised, cell with vacuum): 15 min on 32 vCPUs (AMD EPYC).", "r²SCAN single point, 5 runs (spin-polarised): from 2.4 min (16 atoms, 266 k-points, cell with vacuum) to 8.6 min (16 atoms, 1,848 k-points) on 16 vCPUs (AMD EPYC), summing to 20 min.", "Together these used 34 vCPU-hours.", "These runs were for 3 cuts of its faces together."]}}